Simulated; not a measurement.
{"formula": "TlMnCl3", "space_group": "Pm-3m", "property": "refractive index and optical absorption", "method": {"name": "r²SCAN+U+rVV10 by independent particles, moved to HSE06's gap, without excitons, local fields, phonons or spin–orbit coupling", "program": "dft", "known_error": "We have no test on magnets, and in our tests on 54 other crystals with direct gaps over 1.2 eV, it missed the refractive index measured below the gap by 3% on average."}, "notes": ["In a magnet one shift for all transitions is crude, and those within an ion's own shell, which colour many such crystals, are missing. If p, d or f levels of Tl form a band edge, spin–orbit coupling mixes them, which can brighten a weak or forbidden transition, though not one that parity forbids.", "Spin–orbit coupling, which is left out, narrows the band gap by an estimated 0.34 eV, and may move the onsets by as much.", "The onsets share the error of HSE06's gap. In our tests on 44 magnetic insulators of 3d metals, HSE06 missed the measured gap, mostly an edge of absorption, by 0.7 eV on average, and was usually too wide.", "The remaining notes are on the crystal's structure and ground state.", "A real form can lie above another if it is made at high pressure or temperature. DFT can also misrank two forms, as r²SCAN puts rutile above anatase, and hcp Co above bcc.", "In our tests on five chlorides and bromides, the gap in r²SCAN with a U was up to 1.5 eV too narrow.", "With spin–orbit coupling a gap in r²SCAN+U+rVV10 is usually too narrow, so it needn't be nearer the real one than the gap without.", "r²SCAN+U+rVV10 can choose the wrong magnetic order, or give one to a crystal that really has none."], "caution": "The crystal's structure or ground state is in some doubt; see the notes after the results.", "structure": {"cell": {"a": 4.989}, "sites": [["Tl", "1a", 0, 0, 0], ["Mn", "1b", 0.5, 0.5, 0.5], ["Cl", "3c", 0, 0.5, 0.5]], "relaxed_in": "r²SCAN+U+rVV10 (U = 1.7 eV on Mn)", "starting_structure": "a calculated one from the Materials Project"}, "values": {"refractive_index_at_long_wavelengths": 1.97, "electronic_permittivity": 3.87, "refractive_index_at_589_nm": 2.01, "abbe_number": 29, "onset_of_direct_absorption_at_1_per_μm_eV": 5.21, "onset_above_band_gap_eV": 0.28, "onset_of_direct_absorption_at_10_per_μm_eV": 5.65, "direct_absorption_at_589_nm_per_μm": 0, "efficiency_of_an_ideal_solar_cell_0.5_μm_thick_by_direct_absorption_percent": 0.0}, "measured": ["Measured: refractive index 1.9527 (G0, cubic perovskite, at 546.1 nm, 337 K)."], "ground_state": {"method": "r²SCAN+U+rVV10", "program": "dft", "energy_above_hull_meV_per_atom": 16, "magnetic_order": "antiferromagnetic"}, "notes_on_the_results": {"notes": ["Every transition is moved up by 0.77 eV, which makes the least direct gap 5.12 eV, as in HSE06. The band gap in HSE06 is 4.93 eV, and without phonons nothing is absorbed between the two.", "The transition across r²SCAN+U+rVV10's least direct gap is forbidden or nearly so: its Kane energy 2|p|²/m is under 0.01 eV. The first transition at that point whose mean Kane energy is 1 eV or more lies 0.42 eV higher.", "Up to 12 eV, the mean ε₂, smoothed, has peaks of 9.5 at 6.8 eV, 3.9 at 8.8 eV and 3.1 at 11.3 eV.", "The remaining notes are on the crystal's structure and ground state.", "The crystal lies 16 meV per atom above another structure of this formula, one from the Materials Project in space group Pnma."]}, "run_times": {"this_property": ["HSE06 single point with band energies (10 atoms, 3×3×3 k-mesh, bands at 3 k-points, spin-polarised): 25 s on 16 vCPUs (AMD EPYC).", "r²SCAN+U+rVV10 single point with independent-particle optics, 2 runs (10 atoms, 6×6×6 k-mesh, spin-polarised): 29 s (1 k-point for the optics, 34 empty bands) and 5.5 min (56 empty bands) on 4 vCPUs (AMD EPYC).", "Together these used 31 vCPU-minutes."]}}